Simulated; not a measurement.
{"formula": "BaNiGe", "space_group": "Pnma", "property": "phonon-limited electrical resistivity", "method": {"name": "Harmonic phonons and their coupling to the electrons by linear response in r²SCAN, without spin–orbit coupling, and then the Boltzmann equation, whose result our own script scales to the converged plasma energy", "program": "dft", "known_error": "In our tests it gave 0.35 to 1.6 times the measured resistivities of 37 compounds, and typically 0.85 times."}, "notes": ["The mesh of phonons stands for a supercell 12 Å wide. The electrons' smearing of 0.4 eV, with which the phonons were calculated, can hide a weak charge-density wave. For the sums over the Fermi surface, the phonons and their coupling were interpolated onto a much denser mesh.", "The resistivity that is given without an axis is the inverse of the conductivity's mean over directions, the mean free path is a mean too, and the plasma energy a root mean square.", "In our tests on 20 superconductors, λ in r²SCAN was typically 1.5 times the value inferred from experiment."], "caution": "Some of these results are doubtful; see the notes after them.", "values": {"resistivity_300K_microohm_cm": 130, "resistivity_by_axis_300K_microohm_cm": {"a": 220, "b": 78, "c": 160}, "resistivity_rise_300K_percent_per_K": 0.35, "resistivity_77K_microohm_cm": 25, "resistivity_of_8nm_wire_along_best_of_three_axes_300K_microohm_cm": 100, "current_weighted_mean_free_path_300K_nm": 3.7, "drude_lifetime_300K_fs": 11, "electronic_thermal_conductivity_by_wiedemann_franz_300K_W_per_m_K": 5.7, "plasma_energy_eV": 1.9, "plasma_energy_by_axis_eV": {"a": 1.3, "b": 2.3, "c": 1.8}, "root_mean_square_fermi_speed_1e6_m_per_s": 0.21, "states_of_both_spins_at_fermi_level_per_eV_per_atom": 0.75, "electron_phonon_coupling_lambda": 0.52, "transport_electron_phonon_coupling": 0.45, "phonon_energy_below_which_half_of_the_transport_coupling_lies_meV": 11, "phonon_energy_below_which_half_of_the_resistivity_at_77K_lies_meV": 10}, "structure": {"cell": {"a": 6.014, "b": 4.175, "c": 12.05}, "sites": [["Ba", "4c", 0.1184, 0.25, 0.1484], ["Ni", "4c", 0.0944, 0.25, 0.4594], ["Ge", "4c", 0.3716, 0.25, 0.8811]], "relaxed_in": "r²SCAN", "starting_structure": "a measured one from the Crystallography Open Database"}, "ground_state": {"method": "r²SCAN", "program": "dft", "energy_above_hull_meV_per_atom": 0, "magnetic_order": "none"}, "notes_on_the_results": {"notes": ["The density of states is averaged over much less than 0.1 eV, and a mean over that range differs from it.", "In μΩ cm, the resistivity is 1207 times the transport coupling, λ_tr, over the square of the plasma energy in eV, times 0.97 for how fully 300 K excites the phonons, and times 0.85 for the rest: the current favours the states that scatter least, and the bands change within kT of the Fermi level. The rise with temperature and the value at 77 K are by Ziman's formula, which at 77 K lay 10 to 80% above the full Boltzmann equation in our tests.", "The wire is a square one along b, the best of three directions at right angles, whose walls scatter every electron diffusely. Wires in other directions may differ: in our two tests on cubic metals, they gave up to 7% more in NiAl, and about twice as much in ReO₃.", "The mean free path isn't scaled to the converged plasma energy, and its convergence with the mesh for the Fermi surface wasn't checked. With an eighth of the points on the mesh for the Fermi surface, the resistivity comes out 3% higher, and changes by up to 6% along single directions, and the wire's differs by 5%. That is usually mostly the coarser mesh's own error, and no error bar. The full mesh's density of states is within 3% of the converged one. The phonons' own mesh wasn't refined. At q = (0, 0, 0.5), q = (0, 0.5, 0), q = (0, 0.5, 0.5), q = (0.5, 0, 0.5), q = (0.5, 0.5, 0) and q = (0.5, 0.5, 0.5) in the reciprocal axes of the cell that is given, where a distortion would double the primitive cell, the phonons are merely interpolated, so an instability there could be missed.", "The Fermi level lies on a narrow peak, where the density of states is 28% above its mean over about 0.2 eV either way. The smeared phonons don't feel that peak, and scattering would wash it out, so λ may be too high. Spin fluctuations are left out, and if they are strong here they would add to the resistivity."]}, "run_times": {"this_property": ["r²SCAN single point (12 atoms, 32 k-points): 10 s on 4 vCPUs (AMD EPYC).", "r²SCAN single point (12 atoms, 288 k-points): 12 s on 16 vCPUs (AMD EPYC).", "r²SCAN relaxation (12 atoms, 150 k-points, 3 steps): 12 s on 16 vCPUs (AMD EPYC).", "r²SCAN DFPT electron–phonon coupling with its ground state, Boltzmann resistivity and Eliashberg equations (12 atoms, 162 k-points, 6-point q-mesh, 3,072-point fine k- and q-mesh): 30 min on 60 vCPUs (Intel Xeon).", "Together these used 30 vCPU-hours."]}}